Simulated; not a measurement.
{"material": "amorphous Zn₇₄In₁₆W₁₀ oxide", "family": "amorphous oxide semiconductors", "design": {"base": "Zn", "second": "In", "second_percent": 16, "third": "W", "third_percent": 10, "fourth": null, "fourth_percent": 0}, "nominal_atomic_percent": {"In": 7.02, "O": 56.14, "W": 4.39, "Zn": 32.46}, "method": "One cell of this glass, which learned potentials quenched from the melt and DFT then relaxed. One cell's values scatter about the glass's. Springs kept the hot anions from pairing. So fast a quench leaves more disorder than a real glass has, and the composition may really crystallise or unmix. VASP then calculated the cells in r²SCAN+rVV10 at one k-point, without spin. A cell counts as relaxed if no force is over 0.15 eV/Å. A learned potential proposes how the ions follow a strain or a field, and directions in which it slides are pinned. That can leave one cell's modulus a fifth too high. The moduli are Voigt's averages, an upper bound. Neighbours are counted within 1.32 times the cation's usual distance to its three nearest anions, and their means are over the cations. The mean bond length averages each kind of bond's median. The formation energy is from the elements' crystals and molecules, whose runs had their own cutoff and k-meshes, with no correction. The electrons' responses are plain r²SCAN's. The spectrum is of independent electrons on a finer mesh, with the empty bands raised by HSE06's shift. Tauc's line is fitted where α is 30,000 to 200,000 per cm, and no gap is given where it ends well below the cells' lowest transitions. The index is at 633 nm, from ε∞ in a finite field, with that spectrum's dispersion.", "check_against_measurements": {"summary": "Against measurements on dense films and bulk glasses of oxides and oxynitrides, this method's mean error, and its root-mean-square error in a change, were: density 1% low and 5% (45 cases); Young's modulus 18% low and 21% (29 cases); index 1% high and 3% (34 cases); dielectric constant κ 3% low and 37% (76 cases); Tauc gap 13% low and 23% (31 cases, and 1 with no value). Over amorphous materials of all sorts, they were 1% high and 2% for 50 bond lengths, and 1% high and 13% for 53 coordination numbers. No formation energy or thermal conductivity was compared.", "properties": {"density": {"bar": "met", "least_change_taken_as_resolved": "12%"}, "Young's modulus": {"bar": "missed, with an error in a change of 21% (23% among films), against a bar of 11% and 64% for predicting no change", "least_change_taken_as_resolved": "26%"}, "refractive index": {"bar": "missed, with an error in a change of 4.1% among films, against a bar of 3.5% and 19% for predicting no change", "least_change_taken_as_resolved": "7%"}, "dielectric constant κ": {"bar": "missed, with an error in a change of 37% (45% among films), against a bar of 15% and 90% for predicting no change", "least_change_taken_as_resolved": "57%"}, "mean bond length": {"bar": "missed, with an error in a change of 2.7% among films, against a bar of 2% and 22% for predicting no change", "least_change_taken_as_resolved": "4%"}, "mean coordination number": {"bar": "missed, with an error in a change of 13% (15% among films), against a bar of 10% and 69% for predicting no change", "least_change_taken_as_resolved": "17%"}}}, "atoms_in_the_cell": {"In": 8, "O": 57, "W": 4, "Zn": 33}, "density_g_per_cm3": 6.305, "youngs_modulus_gpa": 99.632, "mean_coordination": 4.689, "mean_bond_length_angstrom": 2.024, "formation_energy_ev_per_atom": -1.712, "bulk_modulus_gpa": 110.873, "shear_modulus_gpa": 36.894, "failures": [], "structure_from_the_learned_potential": {"cubic_cell_side_angstrom": 10.776, "positions_angstrom": {"In": [[5.476, 4.152, 2.585], [0.627, 2.3, 0.113], [6.403, 9.554, 10.681], [8.166, 8.821, 4.469], [4.683, 9.986, 5.169], [7.055, 9.5, 7.502], [2.223, 7.496, 5.489], [3.465, 7.459, 2.199]], "O": [[0.211, 9.1, 9.265], [3.546, 3.456, 6.911], [4.794, 4.397, 0.522], [9.82, 0.81, 0.833], [7.781, 6.023, 10.208], [6.177, 0.51, 4.265], [6.527, 5.571, 5.393], [1.828, 8.021, 3.518], [10.731, 6.426, 9.778], [5.352, 7.543, 0.709], [4.215, 6.781, 5.958], [10.719, 8.93, 1.895], [4.555, 8.422, 3.775], [5.66, 5.781, 8.465], [2.787, 8.877, 0.767], [3.453, 1.044, 5.049], [10.438, 5.605, 2.518], [2.622, 0.657, 8.153], [5.839, 2.156, 1.949], [8.142, 8.509, 0.535], [10.367, 1.792, 9.025], [0.694, 7.266, 6.935], [1.533, 5.543, 4.838], [8.353, 7.856, 8.05], [8.685, 10.655, 3.544], [0.3, 0.58, 6.72], [9.784, 7.553, 4.867], [7.108, 0.009, 1.6], [6.321, 8.481, 5.687], [10.146, 4.005, 0.063], [4.701, 5.952, 3.319], [7.331, 4.957, 1.835], [1.428, 2.726, 4.983], [3.018, 6.701, 9.206], [6.318, 2.896, 6.843], [2.989, 9.282, 6.203], [6.63, 3.237, 4.275], [0.275, 4.275, 7.143], [4.874, 0.186, 10.535], [1.65, 0.518, 10.707], [4.811, 2.474, 9.047], [8.217, 4.589, 7.245], [5.482, 0.209, 7.0], [8.748, 9.837, 6.233], [1.908, 3.689, 9.755], [3.586, 3.206, 3.29], [9.058, 4.646, 4.78], [2.799, 0.434, 2.613], [8.563, 2.411, 2.825], [8.82, 2.189, 5.911], [7.052, 7.419, 3.402], [7.379, 2.622, 10.089], [2.242, 5.806, 1.45], [1.131, 2.786, 2.296], [7.443, 10.766, 9.157], [0.595, 0.588, 3.892], [5.209, 8.786, 8.776]], "W": [[5.62, 6.907, 4.648], [7.109, 1.231, 2.924], [7.788, 3.669, 5.736], [2.332, 1.976, 3.627]], "Zn": [[1.362, 9.826, 3.022], [7.582, 6.094, 8.211], [6.559, 1.685, 8.425], [1.273, 7.48, 8.793], [8.872, 4.511, 2.867], [1.478, 4.818, 3.019], [5.078, 4.101, 7.921], [4.303, 10.657, 8.598], [9.915, 8.394, 6.877], [3.042, 5.018, 10.602], [9.823, 0.435, 5.254], [2.093, 0.206, 6.311], [4.743, 2.033, 6.105], [8.205, 4.211, 10.774], [2.023, 4.21, 6.154], [2.896, 2.498, 8.598], [0.888, 9.472, 0.273], [0.155, 4.583, 9.026], [10.505, 2.407, 7.152], [7.276, 6.939, 1.469], [3.312, 0.091, 0.79], [0.72, 0.147, 8.708], [8.768, 1.246, 10.016], [3.903, 8.123, 10.194], [10.719, 7.407, 3.167], [4.447, 7.143, 7.835], [0.266, 5.717, 0.725], [10.239, 1.474, 2.608], [9.085, 9.912, 1.563], [9.207, 7.686, 9.852], [5.497, 2.415, 0.034], [5.806, 5.807, 10.441], [10.455, 5.737, 5.75]]}}, "structure_relaxed_by_dft": {"cubic_cell_side_angstrom": 10.755, "positions_angstrom": {"In": [[5.453, 4.139, 2.576], [0.623, 2.3, 0.106], [6.381, 9.524, 10.683], [8.156, 8.798, 4.475], [4.677, 9.961, 5.153], [7.036, 9.482, 7.499], [2.211, 7.477, 5.476], [3.473, 7.45, 2.188]], "O": [[0.204, 9.076, 9.222], [3.542, 3.459, 6.888], [4.791, 4.386, 0.519], [9.81, 0.818, 0.822], [7.773, 6.014, 10.202], [6.179, 0.504, 4.294], [6.522, 5.518, 5.39], [1.842, 8.006, 3.505], [10.703, 6.413, 9.758], [5.34, 7.543, 0.72], [4.202, 6.762, 5.942], [10.699, 8.911, 1.88], [4.579, 8.411, 3.748], [5.658, 5.78, 8.456], [2.77, 8.864, 0.76], [3.443, 1.04, 5.029], [10.422, 5.596, 2.508], [2.607, 0.655, 8.116], [5.807, 2.138, 1.947], [8.124, 8.496, 0.55], [10.344, 1.799, 8.993], [0.698, 7.257, 6.924], [1.536, 5.538, 4.816], [8.337, 7.849, 8.039], [8.665, 10.63, 3.541], [0.278, 0.554, 6.697], [9.79, 7.558, 4.863], [7.08, 0.008, 1.608], [6.301, 8.443, 5.69], [10.121, 3.996, 0.071], [4.693, 5.944, 3.318], [7.314, 4.934, 1.839], [1.394, 2.711, 4.983], [3.023, 6.676, 9.181], [6.305, 2.907, 6.833], [2.99, 9.256, 6.188], [6.61, 3.207, 4.245], [0.271, 4.272, 7.119], [4.875, 0.196, 10.518], [1.643, 0.517, 10.674], [4.786, 2.474, 9.026], [8.217, 4.583, 7.238], [5.473, 0.208, 6.989], [8.713, 9.825, 6.233], [1.893, 3.684, 9.734], [3.552, 3.235, 3.282], [9.043, 4.641, 4.771], [2.808, 0.436, 2.608], [8.556, 2.397, 2.831], [8.794, 2.184, 5.893], [7.062, 7.377, 3.416], [7.357, 2.62, 10.066], [2.248, 5.801, 1.444], [1.133, 2.778, 2.274], [7.421, 10.74, 9.158], [0.615, 0.582, 3.885], [5.198, 8.773, 8.765]], "W": [[5.616, 6.875, 4.652], [7.087, 1.239, 2.935], [7.761, 3.673, 5.725], [2.326, 1.967, 3.631]], "Zn": [[1.367, 9.801, 3.003], [7.585, 6.08, 8.204], [6.547, 1.69, 8.41], [1.28, 7.448, 8.778], [8.87, 4.496, 2.859], [1.49, 4.791, 3.003], [5.069, 4.106, 7.91], [4.286, 10.654, 8.589], [9.922, 8.423, 6.898], [3.045, 4.994, 10.579], [9.775, 0.445, 5.23], [2.07, 0.193, 6.275], [4.733, 2.024, 6.107], [8.183, 4.198, 0.028], [2.021, 4.212, 6.132], [2.872, 2.499, 8.569], [0.876, 9.453, 0.258], [0.118, 4.575, 8.997], [10.483, 2.402, 7.115], [7.29, 6.916, 1.484], [3.305, 0.1, 0.783], [0.708, 0.147, 8.675], [8.745, 1.242, 9.989], [3.883, 8.112, 10.164], [10.708, 7.39, 3.154], [4.449, 7.139, 7.809], [0.285, 5.699, 0.717], [10.236, 1.476, 2.605], [9.064, 9.907, 1.567], [9.191, 7.678, 9.843], [5.48, 2.385, 0.035], [5.802, 5.808, 10.425], [10.427, 5.739, 5.741]]}}, "run_times": ["melt and quench on the learned potential PET-MAD-S 1.6 (with VASP's single points, to correct its pressure), 6 runs (99 to 102 atoms): 3,182 to 4,329 s each on 16 vCPUs (AMD EPYC, Intel Xeon).", "r²SCAN+rVV10 relaxation in VASP, 6 runs (99 to 102 atoms): 1,095 to 5,999 s each on 16 vCPUs (AMD EPYC, Intel Xeon).", "r²SCAN response to a field in VASP, 4 runs (99 to 102 atoms): 3,025 to 5,056 s each on 16 vCPUs (AMD EPYC).", "r²SCAN+rVV10 force constants in VASP, 4 runs (99 to 102 atoms): 1,952 to 3,228 s each on 16 vCPUs (AMD EPYC, Intel Xeon).", "r²SCAN+rVV10 elastic constants in VASP, 6 runs (99 to 102 atoms): 2,995 to 5,792 s each on 16 vCPUs (AMD EPYC).", "HSE06 levels in VASP, 4 runs (99 to 102 atoms): 397 to 462 s each on 16 vCPUs (AMD EPYC).", "r²SCAN optical spectrum in VASP, 4 runs (99 to 102 atoms): 1,841 to 2,242 s each on 16 vCPUs (AMD EPYC)."]}